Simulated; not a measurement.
{"formula": "C9H11FN2O3", "space_group": "P-1", "property": "Bader charges", "method": {"name": "r²SCAN+rVV10, with Bader's analysis of the density", "program": "our DFT code", "known_error": "In our tests on over 100 crystals, our DFT code's and VASP's mean charges of an element differed by 0.01 e in the median, and by about 0.3 e at most, in perchlorates, where our DFT code's match a calculation with all the electrons."}, "notes": ["Sites are numbered by element in the order of the structure's list, and are given only where an element's atoms differ by 0.05 e or more.", "A Bader charge is not an oxidation state: in a salt it's usually smaller, and in an alloy it also counts how the atoms share the space.", "Our own script averages the atoms' charges, and gives any maximum of the density on a bond between two like atoms of a non-metal or metalloid to those atoms.", "The remaining notes are on the crystal's structure and ground state.", "In a crystal of molecules, the gap in r²SCAN+rVV10 was typically 35 to 45% narrower than by G₀W₀ in our tests."], "values": {"mean_charges_e": {"C": 0.66, "H": 0.09, "O": -1.22, "N": -1.29, "F": -0.68}, "charges_of_unlike_sites_e": {"C1": 0.59, "C2": 1.96, "C3": 0.44, "C4": 0.0, "C5": 1.52, "C6": 1.37, "C7": -0.01, "C8": 0.08, "C9": -0.03, "H1": 0.07, "H2": 0.01, "H3": 0.08, "H4": 0.0, "H5": 0.02, "H6": 0.2, "H7": 0.0, "H8": 0.53, "H9": 0.02, "H10": 0.02, "H11": 0.01, "N1": -1.26, "N2": -1.31}, "mean_basin_volumes_Å3": {"C": 7.4, "H": 5.9, "O": 16.6, "N": 12.4, "F": 16.3}}, "structure": {"cell": {"a": 5.356, "b": 9.245, "c": 9.813, "alpha": 102.57, "beta": 99.07, "gamma": 105.8}, "sites": [["C", "2i", 0.0461, 0.428, 0.1858], ["C", "2i", 0.1473, 0.3438, 0.671], ["C", "2i", 0.1681, 0.5106, 0.3212], ["C", "2i", 0.171, 0.844, 0.6216], ["C", "2i", 0.1808, 0.5449, 0.8923], ["C", "2i", 0.2287, 0.7047, 0.5405], ["C", "2i", 0.2716, 0.0324, 0.864], ["C", "2i", 0.3832, 0.9334, 0.76], ["C", "2i", 0.3712, 0.9641, 0.2735], ["H", "2i", -0.0273, 0.8011, 0.6426], ["H", "2i", 0.1014, 0.9606, 0.8934], ["H", "2i", 0.148, 0.9206, 0.5531], ["H", "2i", 0.2066, 0.1156, 0.8156], ["H", "2i", 0.2194, 0.8989, 0.1751], ["H", "2i", 0.3402, 0.4929, 0.3803], ["H", "2i", 0.285, 0.0333, 0.346], ["H", "2i", 0.4175, 0.4055, 0.8636], ["H", "2i", 0.4246, 0.0996, 0.9612], ["H", "2i", 0.4278, 0.8795, 0.3238], ["H", "2i", 0.4408, 0.8483, 0.8092], ["O", "2i", 0.2442, 0.2515, 0.6103], ["O", "2i", 0.296, 0.6147, 0.0174], ["O", "2i", 0.3933, 0.6517, 0.5908], ["N", "2i", 0.0799, 0.6257, 0.3945], ["N", "2i", 0.2568, 0.4294, 0.8119], ["F", "2i", 0.1362, 0.3199, 0.1148]], "relaxed_in": "r²SCAN+rVV10", "starting_structure": "a measured one from the Crystallography Open Database"}, "ground_state": {"method": "r²SCAN+rVV10", "program": "our DFT code", "energy_above_hull_meV_per_atom": 223, "magnetic_order": "none"}, "notes_on_the_results": {"notes": ["The remaining notes are on the crystal's structure and ground state.", "Its volume ends 5% smaller than in the measured structure from which it began. The calculation leaves out thermal and zero-point expansion."]}, "run_times": {"this_property": ["Our DFT code, r²SCAN+rVV10 single point with Bader charges (52 atoms, 96 k-points): 56 s on 16 vCPUs (Intel Xeon)."]}}